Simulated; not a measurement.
{"case": "N in place of Si at the interface of NiSi₂(110) on Si(110)", "method": "The results below are calculated by density functional theory, and not measured. Each follows the name of its functional. The learned potential PET-MAD relaxed 226 starting structures. From its lowest, undistorted sites, forms found in other regions and displacements of the best, r²SCAN in our DFT code (PAW, 500 eV, Gaussian smearing of 0.1 eV) relaxed 41 to 0.02 eV/Å on a shifted 3×3 k-mesh, and gave the listed sites' values on 6×5. The slab has a dipole correction. Its two ends are held, at the distance that PET-MAD's relaxation or else the clean cell gave, unless r²SCAN's stress across it was over 0.3 GPa and so reset that. HSE06, also in our DFT code, ran on the whole cell at r²SCAN's structures. Its value is its difference from r²SCAN on 2×2, added to r²SCAN's. Taking that on 2×2 with another shift instead moves the energies and shifts that are given by up to 0.06 eV. For 4 of HSE06's sites our DFT code warned that a state with a gap or unpaired electrons might lie lower, which wasn't pursued. Band edges are the bulk crystal's in the same functional, placed in the cell by the potential at its atoms. For the lower density, only each region's lowest site, and any undistorted rival of a distorted one, were relaxed again by r²SCAN in a wider cell, with spin where they had it and values on 3×3. The meshes leave a change of under about 0.03 eV between the densities unresolved. A site has spin only where a moment is given. Nothing has spin–orbit coupling.", "check_against_measurements": "This method failed its check against measurements: r²SCAN missed 14 segregation and partition energies at silicides and germanides by 0.46 eV (root mean square), against 0.28 eV for guessing zero, though nearly all of those rest on one study each and about half weren't at equilibrium. Its shifts at the lowest site missed 22 measured changes in the effective barrier, mostly at unknown densities of dopant, by 0.26 eV, against 0.29 eV for guessing no change, and had the right sign for only 11 of the 15 that were 0.1 eV or more. No measurement tested the segregation energy from the semiconductor's interior, which site is lowest, the barriers themselves, or any value in HSE06 or at the lower density.", "numerical_checks": "In 24 cases at contacts, r²SCAN single points in VASP came within 0.08 eV of our DFT code's for one segregation energy each and any shift, and a finer k-mesh moved those by up to 0.04 eV. A longer search found no lower site for that energy but for a form of Se in Si that only a dense sheet can take. A slab thinner by a fifth moved four dopants' energies at one contact by up to 0.07 eV from the semiconductor's interior and 0.13 eV from the metal's.", "limits": "This is one ordered interface at 0 K, with one dopant atom in each cell. It has no steps, dislocations, vacancies, clusters or second phases, which can dominate a real sample, and nothing tests whether so much of the dopant would dissolve.", "interface": "Calculated figures here are r²SCAN's, unless another method is named. NiSi₂ (fluorite type, space group Fm-3m, with a = 5.39 Å before straining) is laid with its (110) face on Si(110), and its [0 0 1] direction along the semiconductor's [0 0 1]. The semiconductor has r²SCAN's own lattice, and the contact is strained to fit it, by +1.1% both along that direction and across it. That leaves it under a mean tension of 2.0 GPa, which a relaxed film lacks. That stress lowers a dopant's energy inside the contact by about 0.06 eV for each 5 Å³ that it adds, and does the opposite for one that shrinks the crystal. The Si ends in a plane of 6 Si. The next plane has 6 Si and 3 Ni, and the one over it 6 Si and 3 Ni. The bonds from the semiconductor to the contact, up to 1.2 times the sum of the covalent radii, are 6 Si–Si of 2.37 to 2.61 Å and 3 Si–Ni of 2.37 Å. The slab has 29 Å of the semiconductor under 15 Å of the contact. The contact's far face is held on the strained crystal's sites, and is bare. Hydrogen closes every bond of the semiconductor's far face. The learned potential PET-MAD searched over where each crystal ends and how the two lie, with single atoms of Ni and Si added or removed, and r²SCAN relaxed 10 of its lowest structures. The lowest of those was taken. Short anneals with that potential then found no lower arrangement of the same atoms. The search may have missed a lower structure, and kept only abrupt ones, so any mixing or further reaction of the two crystals is left out. The structure wasn't compared with a measured one.", "definitions": "The segregation energy is that of the cell with N on the lowest site found at the interface, less that with it on the lowest found in one side's interior, both in place of Si. It is negative where the dopant prefers the interface, which reaches from about 5.1 Å under the boundary to 3.8 Å over it. The boundary is the height at which Si, below, meets NiSi₂. The energies in sites count from that lowest site at the interface. Every cell is neutral and has one dopant, so in an interior too the dopants form a sheet. Its carriers can pass to the other side, 1 to 2 nm away, so that reference isn't a bulk crystal's at a set Fermi level. The shift is the doped cell's barrier for electrons less the clean cell's, from the electrostatic potential at the deep atoms of each side, so that it includes any band bending in the first 1 to 2 nm. The barrier for holes changes by as much the other way. A barrier lies between the Fermi level and a band edge of bulk Si, and is negative where the Fermi level is in that band. N was also tried in place of Ni or as an interstitial, with DFT only where the potential put that near the lowest. Sites that replace different atoms are compared at the chemical potentials that the crystals Si and NiSi₂ set.", "warnings": ["HSE06 had a coarse k-mesh here, on which other contacts' shifts were up to about 0.1 eV off.", "Some of these results are doubtful; see the notes after them."], "dopant_density_in_1e14_per_cm2": 1.59, "segregation_energy_eV": {"from the interior of Si": {"r2SCAN": -1.17, "HSE06": null}, "from the interior of NiSi₂": {"r2SCAN": -1.55, "HSE06": -1.26}}, "electron_barrier_shift_eV": {"r2SCAN": 0.19, "HSE06": 0.19}, "lowest_site_at_the_interface": {"relaxed_in": "r2SCAN", "place": "the first atomic layer of Si", "sort": "in place of Si", "height_over_the_boundary_A": -1.7, "neighbours": "3 Si at 1.80 to 1.83 Å", "replaces_atom": 90, "moved_off_that_site_A": 0.9}, "partition_energy_eV": {"inside NiSi₂ less inside Si": {"r2SCAN": 0.38, "HSE06": null}}, "barriers_eV": {"r2SCAN": {"clean": {"for electrons": 0.33, "for holes": 0.45}, "doped": {"for electrons": 0.52, "for holes": 0.26}}, "HSE06": {"clean": {"for electrons": 0.46, "for holes": 0.69}, "doped": {"for electrons": 0.65, "for holes": 0.5}}}, "at_a_lower_density_in_r2SCAN": {"dopant_density_in_1e14_per_cm2": 0.8, "segregation_energy_eV": {"from the interior of Si": -1.27, "from the interior of NiSi₂": -1.3}, "electron_barrier_shift_eV": 0.1, "neighbours_at_the_interface": "3 Si at 1.79 to 1.83 Å"}, "over_all_sorts_of_site_in_r2SCAN": {"lowest_sort": {"at the interface": "as an interstitial", "inside Si": "in place of Si", "inside NiSi₂": "as an interstitial"}, "segregation_energy_eV": {"from the interior of Si": -2.19, "from the interior of NiSi₂": -2.12}, "electron_barrier_shift_eV": -0.09}, "sites": [{"relaxed_in": "r2SCAN", "place": "the interior of Si", "sort": "in place of Si", "height_over_the_boundary_A": -16.4, "neighbours": "4 Si at 1.96 to 2.17 Å", "replaces_atom": 45, "counts_as_the_interface": false, "energy_eV": {"r2SCAN": 1.39}, "raises_the_upper_ends_levels_against_the_lowers_by_eV": {"r2SCAN": 0.1}}, {"relaxed_in": "r2SCAN", "place": "the interior of Si", "sort": "in place of Si", "height_over_the_boundary_A": -16.4, "neighbours": "3 Si at 1.83 to 1.84 Å", "replaces_atom": 45, "moved_off_that_site_A": 0.6, "moment_muB": {"r2SCAN": 1.0}, "counts_as_the_interface": false, "energy_eV": {"r2SCAN": 1.17, "HSE06": null}}, {"relaxed_in": "r2SCAN", "place": "the interior of Si", "sort": "in place of Si", "height_over_the_boundary_A": -16.4, "neighbours": "3 Si at 1.83 to 1.86 Å", "replaces_atom": 45, "moved_off_that_site_A": 0.6, "moment_muB": {"r2SCAN": 1.0}, "counts_as_the_interface": false, "energy_eV": {"r2SCAN": 1.21}}, {"relaxed_in": "r2SCAN", "place": "the interior of Si", "sort": "as an interstitial", "height_over_the_boundary_A": -13.3, "neighbours": "2 Si at 1.64 to 1.65 Å", "moment_muB": {"r2SCAN": 0.7}, "counts_as_the_interface": false, "energy_eV": {"r2SCAN": 1.27}, "raises_the_upper_ends_levels_against_the_lowers_by_eV": {"r2SCAN": -0.51}}, {"relaxed_in": "r2SCAN", "place": "the fifth atomic layer of Si", "sort": "in place of Si", "height_over_the_boundary_A": -8.7, "neighbours": "3 Si at 1.83 to 1.84 Å", "replaces_atom": 53, "moved_off_that_site_A": 0.6, "moment_muB": {"r2SCAN": 1.0}, "counts_as_the_interface": false, "energy_eV": {"r2SCAN": 1.14}}, {"relaxed_in": "r2SCAN", "place": "the third atomic layer of Si", "sort": "in place of Si", "height_over_the_boundary_A": -4.9, "neighbours": "3 Si at 1.82 to 1.84 Å", "replaces_atom": 85, "moved_off_that_site_A": 0.6, "moment_muB": {"r2SCAN": 0.8}, "counts_as_the_interface": true, "energy_eV": {"r2SCAN": 1.01, "HSE06": null}, "electron_barrier_shift_eV": {"r2SCAN": 0.0, "HSE06": null}}, {"relaxed_in": "r2SCAN", "place": "the second atomic layer of Si", "sort": "in place of Si", "height_over_the_boundary_A": -3.4, "neighbours": "3 Si at 1.84 Å", "replaces_atom": 88, "moved_off_that_site_A": 0.5, "counts_as_the_interface": true, "energy_eV": {"r2SCAN": 0.25}, "electron_barrier_shift_eV": {"r2SCAN": -0.01}}, {"relaxed_in": "r2SCAN", "place": "the first atomic layer of Si", "sort": "in place of Si", "height_over_the_boundary_A": -1.7, "neighbours": "3 Si at 1.78 to 1.82 Å", "replaces_atom": 89, "moved_off_that_site_A": 0.7, "largest_move_of_another_atom_A": 0.8, "counts_as_the_interface": true, "energy_eV": {"r2SCAN": 0.31}, "electron_barrier_shift_eV": {"r2SCAN": 0.15}}, {"relaxed_in": "r2SCAN", "place": "the first atomic layer of Si", "sort": "in place of Si", "height_over_the_boundary_A": -1.7, "neighbours": "3 Si at 1.80 to 1.83 Å", "replaces_atom": 90, "moved_off_that_site_A": 0.9, "counts_as_the_interface": true, "energy_eV": {"r2SCAN": 0.0, "HSE06": 0.0}, "electron_barrier_shift_eV": {"r2SCAN": 0.19, "HSE06": 0.19}}, {"relaxed_in": "r2SCAN", "place": "the first atomic layer of Si", "sort": "in place of Si", "height_over_the_boundary_A": -1.1, "neighbours": "3 Si at 1.78 to 1.86 Å", "replaces_atom": 89, "moved_off_that_site_A": 0.7, "counts_as_the_interface": true, "energy_eV": {"r2SCAN": 0.28}, "electron_barrier_shift_eV": {"r2SCAN": 0.02}}, {"relaxed_in": "r2SCAN", "place": "the interface", "sort": "as an interstitial", "height_over_the_boundary_A": -0.5, "neighbours": "3 Si at 1.71 to 1.75 Å", "counts_as_the_interface": true, "energy_eV": {"r2SCAN": -1.02, "HSE06": -1.24}, "electron_barrier_shift_eV": {"r2SCAN": -0.09, "HSE06": -0.14}}, {"relaxed_in": "r2SCAN", "place": "the interface", "sort": "as an interstitial", "height_over_the_boundary_A": 0.2, "neighbours": "3 Si at 1.70 to 1.76 Å", "counts_as_the_interface": true, "energy_eV": {"r2SCAN": -0.98}, "electron_barrier_shift_eV": {"r2SCAN": 0.14}}, {"relaxed_in": "r2SCAN", "place": "the interior of NiSi₂", "sort": "as an interstitial", "height_over_the_boundary_A": 7.8, "neighbours": "2 Si at 1.67 Å and 1 Ni at 1.86 Å", "counts_as_the_interface": false, "energy_eV": {"r2SCAN": 1.1}}, {"relaxed_in": "r2SCAN", "place": "the interior of NiSi₂", "sort": "in place of Si", "height_over_the_boundary_A": 8.3, "neighbours": "3 Si at 1.75 to 1.86 Å and 1 Ni at 1.90 Å", "replaces_atom": 134, "moved_off_that_site_A": 2.3, "counts_as_the_interface": false, "energy_eV": {"r2SCAN": 1.55, "HSE06": 1.26}}, {"relaxed_in": "r2SCAN", "place": "the interior of NiSi₂", "sort": "as an interstitial", "height_over_the_boundary_A": 8.4, "neighbours": "2 Si at 1.67 Å and 1 Ni at 1.85 Å", "counts_as_the_interface": false, "energy_eV": {"r2SCAN": 1.13}}], "change_in_an_electrons_potential_energy": {"about": "In r²SCAN, with the dopant on that lowest site: the median over the other atoms in slices of 4 Å, against the deep atoms of Si.", "height_over_the_boundary_A": [-29, -25, -21, -17, -14, -10, -6, -2, 2, 6, 9, 13, 16], "eV": [0.0, 0.0, 0.0, 0.0, 0.0, 0.01, 0.01, -0.09, -0.07, -0.17, -0.19, -0.19, -0.18]}, "why_null": ["For HSE06's segregation energy from Si, HSE06's partition energy, an energy in sites and a shift in sites: the metal took on a moment far from the dopant, which the clean cell wasn't allowed."], "structures": {"about": "Cartesian positions in Å, both relaxed in r²SCAN. The doped one has the lowest site at the interface, and began from PET-MAD's relaxed structure. Atoms count from 1.", "cell": [[3.8496, 5.4442, 0.0], [-7.6993, 5.4442, 0.0], [0.0, 0.0, 60.1069]], "boundary_z": 37.58, "held_atoms": [1, 2, 3, 4, 13, 14, 15, 16, 25, 26, 27, 28, 37, 38, 39, 40, 41, 42, 142, 143, 144, 145, 146, 147, 160, 161, 162, 163, 164, 165, 178, 179, 180, 181, 182, 183], "clean": ["Si -1.930 8.170 7.656", "Si -3.856 4.066 7.655", "Si -3.855 5.438 9.564", "Si -1.930 6.798 9.565", "Si -1.926 8.160 11.488", "Si -3.850 4.078 11.488", "Si -3.847 5.438 13.412", "Si -1.922 6.801 13.412", "Si -1.918 8.161 15.338", "Si -3.843 4.079 15.338", "Si -3.839 5.440 17.263", "Si -1.914 6.802 17.264", "Si 1.919 2.726 7.656", "Si -3.855 9.510 7.656", "Si 3.844 5.438 9.565", "Si -5.780 6.798 9.564", "Si 1.924 2.716 11.488", "Si -3.850 9.522 11.488", "Si 3.852 5.438 13.412", "Si -5.771 6.801 13.412", "Si 1.932 2.717 15.338", "Si -3.843 9.523 15.338", "Si 3.860 5.440 17.263", "Si -5.764 6.802 17.264", "Si -1.930 2.726 7.655", "Si -0.006 4.066 7.656", "Si -0.006 5.438 9.565", "Si 1.919 6.797 9.564", "Si -1.926 2.715 11.487", "Si -0.001 4.077 11.488", "Si 0.003 5.438 13.412", "Si 1.928 6.801 13.412", "Si -1.918 2.717 15.337", "Si 0.007 4.079 15.338", "Si 0.011 5.440 17.263", "Si 1.936 6.802 17.263", "H -1.930 7.302 6.440", "H -3.857 4.933 6.439", "H -5.780 7.303 6.439", "H -3.855 10.377 6.439", "H -1.929 1.858 6.439", "H -0.006 4.934 6.439", "Si -1.910 8.162 19.189", "Si -3.835 4.080 19.189", "Si -3.831 5.441 21.114", "Si -1.906 6.803 21.115", "Si -1.902 8.164 23.040", "Si -3.827 4.082 23.039", "Si -3.823 5.442 24.963", "Si -1.898 6.805 24.966", "Si -1.895 8.165 26.892", "Si -3.819 4.083 26.888", "Si -3.815 5.444 28.812", "Si -1.890 6.806 28.819", "Si -1.886 8.167 30.746", "Si -3.811 4.084 30.735", "Si 1.939 2.718 19.189", "Si -3.835 9.525 19.189", "Si 3.868 5.441 21.114", "Si -5.756 6.803 21.115", "Si 1.947 2.720 23.040", "Si -3.827 9.526 23.039", "Si 3.876 5.442 24.964", "Si -5.748 6.805 24.966", "Si 1.955 2.721 26.892", "Si -3.819 9.527 26.888", "Si 3.884 5.444 28.812", "Si -5.740 6.806 28.819", "Si 1.963 2.723 30.746", "Si -3.811 9.528 30.735", "Si -1.910 2.718 19.189", "Si 0.015 4.080 19.189", "Si 0.019 5.441 21.114", "Si 1.944 6.803 21.115", "Si -1.902 2.720 23.040", "Si 0.023 4.082 23.039", "Si 0.026 5.442 24.964", "Si 1.951 6.805 24.966", "Si -1.895 2.721 26.892", "Si 0.030 4.083 26.888", "Si 0.034 5.444 28.812", "Si 1.959 6.806 28.819", "Si -1.886 2.723 30.746", "Si 0.039 4.084 30.735", "Si -3.807 5.452 32.651", "Si -1.882 6.806 32.673", "Si -1.878 8.170 34.596", "Si -3.802 4.075 34.555", "Si -3.806 5.462 36.470", "Si -1.880 6.888 36.571", "Si -3.816 4.119 38.434", "Ni -1.894 8.180 38.553", "Si -3.820 6.965 38.587", "Ni -3.821 5.501 40.384", "Si -5.748 4.171 40.319", "Si -5.744 6.857 40.415", "Ni -1.900 8.260 42.276", "Si -3.824 6.905 42.245", "Si -3.822 9.593 42.256", "Si 3.893 5.452 32.651", "Si -5.732 6.806 32.673", "Si 1.972 2.726 34.596", "Si -3.802 9.519 34.555", "Si 0.044 0.018 36.470", "Si -5.730 6.888 36.571", "Si -3.816 9.563 38.434", "Ni 1.956 2.736 38.553", "Si 0.030 1.521 38.587", "Ni 0.028 0.057 40.383", "Si 1.951 4.171 40.319", "Si -1.894 1.413 40.415", "Ni 1.950 2.816 42.276", "Si 0.026 1.461 42.245", "Si 0.027 4.149 42.256", "Si 0.043 5.452 32.651", "Si 1.968 6.806 32.673", "Si -1.878 2.726 34.596", "Si 0.047 4.075 34.555", "Si 0.044 5.462 36.470", "Si -1.880 1.443 36.571", "Si 0.034 4.119 38.434", "Ni -1.894 2.736 38.553", "Si 0.030 6.965 38.587", "Ni 0.028 5.501 40.384", "Si -1.898 4.171 40.319", "Si -1.894 6.857 40.415", "Ni -1.900 2.816 42.276", "Si 0.026 6.905 42.245", "Si -3.822 4.149 42.256", "Ni 0.026 5.546 44.134", "Si -1.899 4.193 44.146", "Si -1.896 6.887 44.160", "Ni -1.894 2.823 46.050", "Si 0.030 6.910 46.032", "Si -3.815 4.171 46.030", "Ni 0.039 5.539 47.912", "Si -1.888 4.186 47.941", "Si -1.884 6.889 47.935", "Ni -1.880 2.807 49.835", "Si 0.043 6.892 49.826", "Si -3.804 4.172 49.820", "Ni 0.048 5.527 51.719", "Si -1.877 4.179 51.719", "Si -1.877 6.875 51.719", "Ni -1.876 2.805 53.607", "Si 0.049 6.901 53.607", "Si -3.801 4.153 53.607", "Ni 0.026 0.102 44.134", "Si 1.950 4.193 44.146", "Si -1.896 1.443 44.160", "Ni 1.956 2.823 46.050", "Si 0.030 1.466 46.032", "Si 0.034 4.171 46.030", "Ni 0.039 0.095 47.912", "Si 1.962 4.186 47.941", "Si -1.884 1.445 47.935", "Ni 1.969 2.807 49.835", "Si 0.043 1.447 49.826", "Si 0.045 4.173 49.820", "Ni 0.048 0.083 51.719", "Si 1.972 4.179 51.719", "Si -1.877 1.431 51.719", "Ni 1.974 2.805 53.607", "Si 0.049 1.457 53.607", "Si 0.049 4.153 53.607", "Ni -3.823 5.546 44.134", "Si -5.749 4.193 44.146", "Si -5.745 6.887 44.160", "Ni -1.894 8.267 46.050", "Si -3.820 6.910 46.032", "Si -3.815 9.616 46.030", "Ni -3.811 5.539 47.912", "Si -5.737 4.186 47.941", "Si -5.733 6.889 47.935", "Ni -1.880 8.252 49.835", "Si -3.806 6.892 49.826", "Si -3.804 9.617 49.820", "Ni -3.802 5.527 51.719", "Si -5.727 4.179 51.719", "Si -5.727 6.875 51.719", "Ni -1.876 8.249 53.607", "Si -3.801 6.901 53.607", "Si -3.801 9.598 53.607"], "doped": ["Si -1.930 8.170 7.780", "Si -3.856 4.066 7.780", "Si -3.855 5.438 9.688", "Si -1.930 6.798 9.689", "Si -1.928 8.150 11.614", "Si -3.852 4.066 11.608", "Si -3.850 5.415 13.536", "Si -1.925 6.777 13.533", "Si -1.924 8.127 15.461", "Si -3.848 4.044 15.457", "Si -3.846 5.393 17.385", "Si -1.921 6.755 17.381", "Si 1.919 2.726 7.780", "Si -3.855 9.510 7.780", "Si 3.844 5.438 9.689", "Si -5.780 6.798 9.689", "Si 1.922 2.705 11.614", "Si -3.853 9.510 11.608", "Si 3.849 5.415 13.536", "Si -5.775 6.777 13.533", "Si 1.926 2.682 15.461", "Si -3.848 9.488 15.457", "Si 3.853 5.394 17.386", "Si -5.771 6.755 17.382", "Si -1.930 2.726 7.780", "Si -0.006 4.066 7.780", "Si -0.006 5.438 9.689", "Si 1.919 6.797 9.688", "Si -1.928 2.705 11.613", "Si -0.003 4.066 11.608", "Si -0.001 5.415 13.536", "Si 1.924 6.777 13.533", "Si -1.924 2.682 15.461", "Si 0.002 4.044 15.456", "Si 0.004 5.394 17.385", "Si 1.929 6.755 17.382", "H -1.930 7.302 6.564", "H -3.857 4.933 6.563", "H -5.780 7.303 6.563", "H -3.855 10.377 6.564", "H -1.929 1.858 6.563", "H -0.006 4.934 6.564", "Si -1.919 8.105 19.309", "Si -3.844 4.022 19.306", "Si -3.842 5.372 21.235", "Si -1.917 6.733 21.230", "Si -1.914 8.083 23.158", "Si -3.839 4.000 23.156", "Si -3.837 5.349 25.085", "Si -1.912 6.711 25.077", "Si -1.912 8.059 27.005", "Si -3.836 3.976 27.006", "Si -3.832 5.318 28.941", "Si -1.911 6.683 28.922", "Si -1.919 8.037 30.844", "Si -3.837 3.945 30.867", "Si 1.931 2.661 19.311", "Si -3.844 9.466 19.307", "Si 3.858 5.372 21.235", "Si -5.766 6.733 21.232", "Si 1.936 2.640 23.160", "Si -3.838 9.445 23.157", "Si 3.864 5.352 25.085", "Si -5.760 6.713 25.082", "Si 1.943 2.618 27.011", "Si -3.833 9.426 27.008", "Si 3.867 5.338 28.934", "Si -5.750 6.690 28.934", "Si 1.952 2.600 30.861", "Si -3.826 9.412 30.853", "Si -1.919 2.661 19.310", "Si 0.006 4.022 19.305", "Si 0.008 5.372 21.233", "Si 1.934 6.734 21.231", "Si -1.914 2.640 23.160", "Si 0.012 4.001 23.153", "Si 0.015 5.352 25.080", "Si 1.939 6.713 25.081", "Si -1.908 2.622 27.009", "Si 0.019 3.980 27.000", "Si 0.022 5.334 28.923", "Si 1.944 6.699 28.932", "Si -1.891 2.596 30.870", "Si 0.031 3.960 30.838", "Si -3.864 5.276 32.811", "Si -1.922 6.653 32.750", "Si -1.891 7.775 34.815", "Si -3.876 3.901 34.766", "Si -3.476 5.587 36.448", "N -1.913 6.338 35.902", "Si -3.754 4.179 38.416", "Ni -1.859 8.350 38.674", "Si -3.753 7.018 38.511", "Ni -3.798 5.579 40.386", "Si -5.729 4.260 40.402", "Si -5.732 6.910 40.384", "Ni -1.886 8.311 42.317", "Si -3.801 6.947 42.257", "Si -3.810 9.640 42.252", "Si 3.912 5.287 32.806", "Si -5.751 6.696 32.800", "Si 1.922 2.677 34.702", "Si -3.753 9.300 34.715", "Si 0.048 -0.061 36.521", "Si -5.669 6.804 36.626", "Si -3.810 9.574 38.496", "Ni 1.946 2.781 38.530", "Si 0.041 1.560 38.553", "Ni 0.026 0.126 40.387", "Si 1.948 4.209 40.308", "Si -1.909 1.445 40.396", "Ni 1.970 2.853 42.263", "Si 0.030 1.512 42.241", "Si 0.034 4.187 42.233", "Si 0.028 5.342 32.737", "Si 1.974 6.668 32.797", "Si -1.888 2.656 34.679", "Si 0.007 4.047 34.687", "Si -0.329 5.612 36.456", "Si -1.946 1.343 36.612", "Si -0.016 4.163 38.395", "Ni -1.887 2.718 38.535", "Si -0.015 7.015 38.503", "Ni 0.031 5.538 40.362", "Si -1.891 4.198 40.271", "Si -1.870 6.923 40.415", "Ni -1.904 2.862 42.250", "Si 0.027 6.935 42.230", "Si -3.814 4.208 42.256", "Ni 0.032 5.571 44.123", "Si -1.893 4.220 44.138", "Si -1.888 6.921 44.171", "Ni -1.890 2.840 46.036", "Si 0.034 6.929 46.028", "Si -3.808 4.194 46.031", "Ni 0.039 5.549 47.905", "Si -1.888 4.197 47.935", "Si -1.882 6.903 47.939", "Ni -1.881 2.813 49.830", "Si 0.044 6.896 49.825", "Si -3.804 4.180 49.820", "Ni 0.048 5.527 51.719", "Si -1.877 4.179 51.719", "Si -1.877 6.875 51.719", "Ni -1.876 2.805 53.607", "Si 0.049 6.901 53.607", "Si -3.801 4.153 53.607", "Ni 0.033 0.139 44.127", "Si 1.958 4.221 44.142", "Si -1.895 1.476 44.137", "Ni 1.964 2.844 46.042", "Si 0.035 1.488 46.033", "Si 0.038 4.191 46.017", "Ni 0.041 0.106 47.910", "Si 1.964 4.197 47.940", "Si -1.882 1.457 47.926", "Ni 1.969 2.813 49.833", "Si 0.043 1.452 49.827", "Si 0.045 4.179 49.817", "Ni 0.048 0.083 51.719", "Si 1.972 4.179 51.719", "Si -1.877 1.431 51.719", "Ni 1.974 2.805 53.607", "Si 0.049 1.457 53.607", "Si 0.049 4.153 53.607", "Ni -3.812 5.579 44.149", "Si -5.739 4.232 44.171", "Si -5.732 6.921 44.145", "Ni -1.886 8.291 46.064", "Si -3.810 6.935 46.043", "Si -3.810 9.641 46.022", "Ni -3.809 5.552 47.915", "Si -5.734 4.201 47.951", "Si -5.732 6.904 47.928", "Ni -1.879 8.257 49.841", "Si -3.805 6.899 49.830", "Si -3.804 9.624 49.818", "Ni -3.802 5.527 51.719", "Si -5.727 4.179 51.719", "Si -5.727 6.875 51.719", "Ni -1.876 8.249 53.607", "Si -3.801 6.901 53.607", "Si -3.801 9.598 53.607"]}, "notes_on_the_results": {"warnings": ["At the interface r²SCAN puts N 1.02 eV lower as an interstitial, so the main values aren't those of its lowest site.", "Inside NiSi₂, r²SCAN puts N 0.46 eV lower as an interstitial, so the main value from there isn't counted from its lowest site.", "In r²SCAN the segregation energy from NiSi₂ changes by +0.25 eV at the lower density, so the main value isn't a lone dopant's."]}, "run_times": ["r²SCAN relaxation in our DFT code, 52 runs (183 to 184 atoms): 166 to 764 s each on 16 vCPUs (AMD EPYC).", "search of the dopant's sites with the learned potential PET-MAD (183 atoms): 1,067 s on 16 vCPUs (AMD EPYC).", "r²SCAN single point in our DFT code, 34 runs (2 to 184 atoms): 3 to 651 s each on 16 vCPUs (AMD EPYC).", "run in our DFT code that needed a larger machine, 8 runs (183 to 184 atoms): 512 to 670 s each on 32 vCPUs (AMD EPYC).", "r²SCAN single point in our DFT code, 5 runs (183 to 366 atoms): 361 to 791 s each on 60 vCPUs (AMD EPYC, Intel Xeon).", "run in our DFT code that needed a larger machine (183 atoms): 541 s on 16 vCPUs (AMD EPYC).", "r²SCAN relaxation in our DFT code, 7 runs (183 to 366 atoms): 145 to 822 s each on 32 vCPUs (AMD EPYC).", "r²SCAN single point in our DFT code, 5 runs (183 to 366 atoms): 187 to 614 s each on 32 vCPUs (AMD EPYC).", "HSE06 single point in our DFT code, 9 runs (2 to 184 atoms): 7 to 352 s each on 16 vCPUs (AMD EPYC).", "HSE06 single point in our DFT code, 4 runs (183 atoms): 426 to 612 s each on 60 vCPUs (Intel Xeon).", "run in our DFT code that needed a larger machine, 3 runs (183 atoms): 431 to 681 s each on 60 vCPUs (Intel Xeon).", "r²SCAN band edges of a bulk crystal in our DFT code, 2 runs (2 atoms): 5 s each on 16 vCPUs (AMD EPYC).", "HSE06 single point in our DFT code, 2 runs (183 atoms): 333 to 355 s each on 32 vCPUs (AMD EPYC).", "HSE06 band edges of a bulk crystal in our DFT code (2 atoms): 7 s on 16 vCPUs (AMD EPYC)."]}